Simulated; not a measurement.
{"formula": "LaFe4Ga8", "space_group": "I4/mmm", "property": "electric field gradients and quadrupole couplings", "method": {"name": "r²SCAN", "program": "dft", "known_error": "In our tests on 74 crystals, none a known magnet or with a U, 83 quadrupole couplings lay typically 10% from the measured ones, but small ones can be far off, and in four salts with nearly degenerate d orbitals Fe's Mössbauer splittings were mostly 1.6 to 3 times too large."}, "notes": ["The gradients are for atoms at rest. Vzz is the tensor's principal value of largest size. A coupling is the size of eQVzz/h, for the isotope's tabulated quadrupole moment Q (Stone, IAEA, INDC(NDS)-0833, 2021). A site's number counts its element's sites in the structure's order.", "The remaining notes are on the crystal's structure and ground state.", "r²SCAN puts the magnetic metals Cr, Fe and Co too low in energy beside many of their compounds, so one that has been made can seem unstable, most of all where that element is among its competing phases.", "r²SCAN can give a metal moments that are too large, or that the real one lacks, and can choose the wrong order."], "caution": "Some of these results are doubtful; see the notes after them.", "values": {"sites": {"La": {"Vzz_1e21_V_per_m2": 10.8, "asymmetry": 0.0, "isotope": "139La", "quadrupole_coupling_size_MHz": 53.9, "highest_NQR_line_MHz": 11.6}, "Fe": {"Vzz_1e21_V_per_m2": -3.27, "asymmetry": 0.8}, "Ga1": {"Vzz_1e21_V_per_m2": 6.98, "asymmetry": 0.33, "isotope": "69Ga", "quadrupole_coupling_size_MHz": 28.9, "highest_NQR_line_MHz": 14.7}, "Ga2": {"Vzz_1e21_V_per_m2": 9.5, "asymmetry": 0.4, "Vzz_axis": "at right angles to c", "isotope": "69Ga", "quadrupole_coupling_size_MHz": 39.3, "highest_NQR_line_MHz": 20.2}}}, "structure": {"cell": {"a": 8.884, "c": 5.072}, "sites": [["La", "2a", 0, 0, 0], ["Fe", "8f", 0.25, 0.25, 0.25], ["Ga", "8i", 0.3449, 0, 0], ["Ga", "8j", 0.2649, 0.5, 0]], "relaxed_in": "r²SCAN", "starting_structure": "a calculated one from the Alexandria database"}, "ground_state": {"method": "r²SCAN", "program": "dft", "energy_above_hull_meV_per_atom": 52, "magnetic_order": "antiferromagnetic"}, "notes_on_the_results": {"notes": ["By Löwdin's projections, Ga1's p orbital along the axis of Vzz holds 0.63 electrons, and the two across it 0.81 each on average; Ga2's p orbital along the axis of Vzz holds 0.63 electrons, and the two across it 0.84 each on average. These counts move charge from anions to cations, so they compare only between sites with like neighbours, and to about 0.03 electron. In our tests such counts followed large changes of a gradient, but not always those of about 10%.", "At La and Fe, a coarser mesh of k-points may change the gradient by up to a quarter, or by 0.04 × 10²¹ V/m² where it is small.", "The gradients are those of the magnetic state, whose order, uneven filling of the orbitals or slight distortion can give a site a gradient or an asymmetry that the structure's symmetry forbids. Where it makes a site's atoms differ, the largest is given. Vzz runs from −5.85 to +6.98 at Ga1 and from +7.99 to +9.50 at Ga2. An NQR line leaves out the hyperfine field of that order, which would split it.", "The remaining notes are on the crystal's structure and ground state.", "In its magnetic order, a distortion strains the crystal by up to 0.3% and shifts atoms by up to 0.02 Å, which is averaged out in the structure that is given."]}, "run_times": {"this_property": ["r²SCAN single point with electric field gradients, 2 runs (26 atoms, spin-polarised): 57 s (128 k-points) and 64 s (224 k-points) on 16 vCPUs.", "r²SCAN single point (26 atoms, 250 k-points, spin-polarised): 91 s on 16 vCPUs (AMD EPYC).", "Together these used 57 vCPU-minutes."]}}